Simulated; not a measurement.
{"formula": "KCa(CO3)F", "space_group": "P-6m2", "property": "large polarons", "method": {"name": "r²SCAN, by Fröhlich's model and Feynman's solution of it, from the band masses, the Born charges and the vibrations at Γ", "program": "dft", "known_error": "In our tests on six simple semiconductors and halides, the electrons' coupling lay within 20% of the value that follows from measurements in five (listed by Devreese, arXiv:cond-mat/0004497) and was half of it in CuCl (whose measured phonon we took from memory), and holes, edges of d or f bands and compounds of Pb, Bi or Po weren't tested."}, "notes": ["Masses are in electron masses, at the polar phonons' energy from each band edge, and α is the Fröhlich coupling. The model leaves out short-range forces, which can trap a carrier whatever its α.", "The remaining notes are on the crystal's structure and ground state.", "The gap in r²SCAN is typically 20 to 30% too narrow, by our tests."], "values": {"electron_frohlich_coupling": 4.05, "electron_polaron_binding_meV": 201, "electron_polaron_mass_m_e": 1.6, "hole_frohlich_coupling": 7.4, "hole_polaron_binding_meV": null, "hole_polaron_mass_m_e": null, "mean_longitudinal_polar_phonon_meV": 47}, "structure": {"cell": {"a": 5.079, "c": 4.457}, "sites": [["K", "1a", 0, 0, 0], ["Ca", "1d", "1/3", "2/3", 0.5], ["C", "1f", "2/3", "1/3", 0.5], ["O", "3k", 0.8127, 0.1873, 0.5], ["F", "1c", "1/3", "2/3", 0]], "relaxed_in": "r²SCAN", "starting_structure": "a measured one from the Crystallography Open Database"}, "ground_state": {"method": "r²SCAN", "program": "dft", "energy_above_hull_meV_per_atom": 0, "magnetic_order": "none"}, "notes_on_the_results": {"notes": ["ε∞ is 2.33 and ε₀ is 7.41, and 1/ε∞ − 1/ε₀, as a mean over directions, is 0.290. The longitudinal polar modes that screen most lie between 31 and 187 meV. One mean stands for them only roughly.", "Electrons, at Γ: the conductivity mass is 0.61, and α uses ⟨√m⟩² = 0.61. Summed over the polar modes, α is 4.05, and with a mean phonon of 47 meV the length √(ħ/2mω) is 11.5 Å. The polaron is bound by 201 meV, and its mass is 1.6.", "Holes, at A: the conductivity mass is 1.6, and α uses ⟨√m⟩² = 2.1. Summed over the polar modes, α is 7.40, and with a mean phonon of 47 meV the length √(ħ/2mω) is 6.2 Å. The polaron is bound by 407 meV, and its mass is 270. With the band's anisotropy, the coupling is taken to add to the polaron's mass as α = 10.74 would in a round band. By direction and band, the masses run from about 1.0 to 25 or more, so one mass stands for them only roughly. The polaron's binding and mass count as no value, since so strongly coupled a carrier may well trap itself and hop, which a large polaron's model doesn't describe. At 0.71 Å⁻¹ from this edge the band is still within 0.02 eV of it, where even the heaviest fitted mass would put it 0.08 eV away. So the band is flatter along that way than the model takes it to be, or has another valley there, and these carriers' values are rough."]}, "run_times": {"this_property": ["r²SCAN DFPT Γ-point phonons, permittivity and Born charges with their ground state (7 atoms, 5×5×5 k-mesh, further k-points of its own for the field's response): 18 s on 4 vCPUs (AMD EPYC).", "r²SCAN single point with band energies, 2 runs (7 atoms, 5×5×5 k-mesh, bands at 42 k-points): 7 s each on 4 vCPUs (AMD EPYC).", "Together these used 2.1 vCPU-minutes."]}}